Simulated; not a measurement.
{"formula": "LiSn", "space_group": "I4_1/amd", "property": "Bader charges", "method": {"name": "r²SCAN, with Bader's analysis of the density", "program": "our DFT code", "known_error": "In our tests on over 100 crystals, our DFT code's and VASP's mean charges of an element differed by 0.01 e in the median, and by about 0.3 e at most, in perchlorates, where our DFT code's match a calculation with all the electrons."}, "notes": ["Sites are numbered by element in the order of the structure's list, and are given only where an element's atoms differ by 0.05 e or more.", "A Bader charge is not an oxidation state: in a salt it's usually smaller, and in an alloy it also counts how the atoms share the space.", "Our own script averages the atoms' charges, and gives any maximum of the density on a bond between two like atoms of a non-metal or metalloid to those atoms.", "Electrons between the atoms, as in an electride, count as an atom's unless the density has a maximum there.", "The values leave out spin–orbit coupling."], "structure": {"origin_choice": 2, "cell": {"a": 4.436, "c": 25.726}, "sites": [["Li", "4a", 0, 0.75, 0.125], ["Li", "8e", 0, 0.25, 0.0374], ["Sn", "4b", 0, 0.25, 0.375], ["Sn", "8e", 0, 0.25, 0.204]], "relaxed_in": "r²SCAN", "starting_structure": "a calculated one from the Materials Project"}, "values": {"mean_charges_e": {"Li": 0.87, "Sn": -0.87}, "charges_of_unlike_sites_e": {"Sn1": -0.79, "Sn2": -0.91}, "mean_basin_volumes_Å3": {"Li": 4.1, "Sn": 38.1}}, "ground_state": {"method": "r²SCAN", "program": "our DFT code", "energy_above_hull_meV_per_atom": 0, "magnetic_order": "none"}, "run_times": {"this_property": ["Our DFT code, r²SCAN single point with Bader charges (12 atoms, 400 k-points): 23 s on 4 vCPUs (AMD EPYC)."]}}